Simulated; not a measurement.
{"step": "H in the O vacancy → the vacancy + H on a nearby anion, in a cell of charge +1", "site": "a vacancy of O", "place": "6.7 Å into the amorphous InGaZnO₄ from interface 2, amorphous InGaZnO₄ over amorphous HfO₂", "stack": "amorphous HfO₂ on amorphous InGaZnO₄", "series": ["the reactions of one O vacancy (at O122, a vacancy of O) in a stack of amorphous HfO₂ on amorphous InGaZnO₄, by the reagent", "the step H in the O vacancy → the vacancy + H on a nearby anion, in a cell of charge +1, at the O vacancy of amorphous InGaZnO₄ in a stack of amorphous HfO₂ on amorphous InGaZnO₄, by its depth at interface 2, amorphous InGaZnO₄ over amorphous HfO₂", "H in the O vacancy → the vacancy + H on a nearby anion, in a cell of charge +1, at the vacancy that O122 leaves in a stack of amorphous HfO₂ on amorphous InGa₃Zn₂O₈, and in stacks made from the same glass, by the channel's share of In among In and Ga"], "model": "The clean cell has 260 atoms and is 11.0 × 11.0 Å in the plane. It repeats 14 Å of amorphous InGaZnO₄ and 12 Å of amorphous HfO₂, with no vacuum. The periodic stack has 14 Å of amorphous InGaZnO₄ and 12 Å of amorphous HfO₂, with two abrupt interfaces and no hydrogen. Both glasses were melted and quenched together, with walls to keep their cations from mixing, on the learned potential NEP89, and then annealed on the learned potential PET-MAD, while a restraint kept the layers from polarising along the normal. This one was chosen from 8 that r²SCAN relaxed, by their energies, gaps, built-in fields and odd coordinations. r²SCAN aged it by keeping whichever of 280 local disturbances lowered it, and relaxed its atoms and its period at a fixed area. It is one model of many possible local structures.", "method": "Plane-wave PAW DFT in our DFT code, with waves that fade out about a cutoff of 510 eV and end at 561, the one k-point (¼, ¼, ¼) and 0.01 eV of Gaussian smearing. A model of springs sketched routes for this step, with its possible partners and the sides from which they meet. A learned potential followed those, and proposed 4 routes. The meta-GGA r²SCAN took a single point at each one's top, and relaxed the ends of the lowest 3, with all atoms free in a fixed lattice. It ran a climbing-image nudged elastic band of five inner images on 2 of them, and the one with about the lowest top is given, with a preference for the named bonds and for low ends. The screened hybrid HSE06 then relaxed that route's ends and band again. The values in the double range-separated hybrid HISS are single points on HSE06's structures. A charge's periodic images are removed by this study's own solution of Komsa and Pasquarello's model for layered dielectrics. A band edge is the bulk's in the same functional, lined up by the potential in its layer. Every functional's start, top and end were solved with a search for lower electronic states. This is one step at one site of one model, and another mechanism can be lower. The energies have no vibrations, tunnelling or temperature.", "known_errors": "Against 10 measured activation energies of H₂'s reaction with dangling bonds and of the H's loss, with zero-point terms, HSE06 was 0.35 eV off on average (16% of their size). That missed our marks, but beat predicting no change between like cases. The others' mean misses were: HISS 0.36 eV (17%), r²SCAN 0.39 eV (18%). At the Si and Ge of a channel, its barriers counted from H₂ in the gas were on average 0.33 eV too low (21%), and its energies to free an H atom 0.48 eV too high (18%). Some of the measured barriers count from H₂ dissolved in the oxide, which could move that first error by 0.1 eV (6%) either way. Those are all in Si, SiGe, SiC or SiO₂, and no other material's, passivant's or step's energy was checked. In 162 cases drawn at random, a wider search from another seed found a top over 0.1 eV lower in r²SCAN for 11, by up to 1.05 eV (65% of its barrier). In 124 cases, VASP's r²SCAN barrier on the same structures differed by 0.01 eV on average (0.9%).", "conventions": "The reaction energy is the end's less the start's. Each is this route's own local minimum, with the reactants or the products side by side, and their lowest form can lie well under it. Atoms keep their numbers in the clean stack, but for added ones and the site's own H, which follow those, and z runs across the layers. Each near atom is given in one periodic image, so a bond may cross the cell's edge. An IAO charge is an atom's charge in our DFT code's intrinsic atomic orbitals. This thin cell's gap is wider than the bulk's, so it can hold a carrier on atoms that it would leave in a thick layer.", "bonds_in_HSE06": {"broken": ["Ga17–H261", "Zn47–H261"], "formed": ["Ga17–Zn47", "O77–H261"]}, "reverse_barrier_eV": {"HSE06": 0.91, "HISS": 0.99, "r²SCAN": 0.84}, "reaction_energy_eV": {"HSE06": 0.63, "HISS": 0.83, "r²SCAN": 0.64}, "agreement_of_the_functionals": {"spread_of_the_barrier": "0.34 eV, or 22% of HSE06's barrier", "all_give_the_reaction_energy_one_sign": true}, "paths": {"HSE06": {"distance_along_it_angstrom": [0.0, 0.56, 1.19, 1.75, 2.41, 3.03, 3.73], "uncorrected_energy_eV": [0.0, 0.09, 0.64, 1.55, 0.88, 0.7, 0.64], "lengths_angstrom": {"Ga17–Zn47": [3.17, 3.13, 2.91, 2.73, 2.57, 2.53, 2.52], "Ga17–H261": [1.62, 1.62, 1.71, 1.97, 2.46, 2.9, 3.19], "Zn47–H261": [1.79, 1.77, 1.76, 1.97, 2.33, 2.66, 2.96], "O77–H261": [3.07, 2.71, 2.09, 1.38, 0.99, 0.97, 0.97]}}, "r²SCAN": {"distance_along_it_angstrom": [0.0, 0.59, 1.17, 1.86, 2.49, 3.22, 3.93], "uncorrected_energy_eV": [0.0, 0.08, 0.49, 1.5, 0.92, 0.7, 0.65], "lengths_angstrom": {"Ga17–Zn47": [3.18, 3.14, 2.94, 2.7, 2.56, 2.51, 2.5], "Ga17–H261": [1.61, 1.62, 1.68, 2.0, 2.47, 2.96, 3.21], "Zn47–H261": [1.78, 1.75, 1.73, 1.94, 2.3, 2.7, 2.99], "O77–H261": [3.09, 2.77, 2.24, 1.38, 1.0, 0.98, 0.98]}}}, "hydrogen's_vibrations_in_r²SCAN": {"moving_atoms_with_all_others_held": ["H261"], "harmonic_modes_per_cm": {"start": [582, 845, 1783], "top": ["1230i", 937, 1179], "end": [674, 944, 3471]}, "zero_point_energy_to_add_eV": {"barrier": {"H": -0.068, "D": -0.048}, "reverse_barrier": {"H": -0.184, "D": -0.13}, "reaction_energy": {"H": 0.116, "D": 0.082}}}, "rates": {"about": "Estimates as (kT/h) exp(−barrier/kT), with any zero-point term above, and with no entropy or tunnelling. They are for atoms that already lie as at that end, so the supply of a reactant isn't in them. A barrier under 0.15 eV has none, nor has a path with no top between its ends, or an end that is held or that lies over a dip. The isotope ratio is from the harmonic partition functions of the modes above. An error of 0.1 eV is a factor of 18 at 125 °C, and of 6 at 400 °C.", "forward at 125 °C": {"spread_in_decades": 4.3, "rate_over_that_with_D_for_every_moving_H": 2.0}, "forward at 400 °C": {"rate_over_that_with_D_for_every_moving_H": 1.6}, "reverse at 125 °C": {"spread_in_decades": 1.9, "rate_over_that_with_D_for_every_moving_H": 5.2}, "reverse at 400 °C": {"spread_in_decades": 1.1, "rate_over_that_with_D_for_every_moving_H": 2.7}}, "electrons_in_HSE06": {"gap of amorphous InGaZnO₄, eV": 2.62, "start": {"iao_charges": {"H261": -0.28, "Ga17": 0.92, "Ga16": 1.05, "Zn47": 1.52, "O77": -0.82}}, "top": {"iao_charges": {"H261": 0.08, "Ga17": 0.61, "Ga16": 1.05, "Zn47": 1.45, "O77": -0.79}, "localised orbitals over the valence edge of amorphous InGaZnO₄": [{"eV": 0.63, "spin": "both", "filling": 1.0, "largest_shares": {"H261": 0.17, "O77": 0.14, "Ga17": 0.13, "Zn47": 0.1}}]}, "end": {"iao_charges": {"H261": 0.41, "Ga17": 0.42, "Ga16": 1.03, "Zn47": 1.37, "O77": -0.71}, "localised orbitals over the valence edge of amorphous InGaZnO₄": [{"eV": 1.08, "spin": "both", "filling": 1.0, "largest_shares": {"Ga17": 0.26, "Zn47": 0.21, "O211": 0.08, "O121": 0.07}}]}}, "ends_in_HSE06": {"start": [{"atom": "H261", "bonds_angstrom": {"Ga17": 1.616, "Zn47": 1.79}, "bond_angles_degrees": [136.6]}, {"atom": "Ga17", "bonds_angstrom": {"H261": 1.616, "O121": 1.824, "O65": 1.842, "O236": 1.856}, "bond_angles_degrees": [98.2, 105.3, 107.4, 114.1, 115.0, 115.7]}, {"atom": "Ga16", "bonds_angstrom": {"O123": 1.778, "O118": 1.818, "O260": 1.822, "O203": 1.924}, "bond_angles_degrees": [85.7, 101.8, 108.6, 113.4, 118.3, 128.2]}, {"atom": "Zn47", "bonds_angstrom": {"H261": 1.79, "O105": 1.924, "O211": 1.93, "O68": 1.953}, "bond_angles_degrees": [95.3, 107.8, 110.5, 112.4, 114.3, 115.2]}, {"atom": "O77", "bonds_angstrom": {"Ga1": 1.797, "In40": 2.086, "In24": 2.169}, "bond_angles_degrees": [100.9, 125.5, 126.3]}], "end": [{"atom": "H261", "bonds_angstrom": {"O77": 0.972}}, {"atom": "Ga17", "bonds_angstrom": {"O121": 1.898, "O65": 1.91, "O236": 1.948, "Zn47": 2.521}, "bond_angles_degrees": [90.6, 97.3, 99.1, 104.3, 124.2, 128.2]}, {"atom": "Ga16", "bonds_angstrom": {"O123": 1.787, "O260": 1.816, "O118": 1.817, "O203": 1.933}, "bond_angles_degrees": [85.8, 96.3, 114.5, 115.8, 117.7, 122.0]}, {"atom": "Zn47", "bonds_angstrom": {"O105": 1.953, "O211": 2.013, "O68": 2.121, "Ga17": 2.521}, "bond_angles_degrees": [91.8, 101.0, 101.4, 102.2, 113.9, 136.6]}, {"atom": "O77", "bonds_angstrom": {"H261": 0.972, "Ga1": 1.879, "In40": 2.224, "In24": 2.419}, "bond_angles_degrees": [91.8, 97.1, 108.6, 108.9, 118.9, 127.7]}]}, "near_atoms_in_HSE06_angstrom": {"start": {"H261": [-1.16, -0.13, 0.63], "O77": [1.12, -0.04, -1.42], "Zn47": [-0.51, -1.67, 1.28], "Ga17": [-1.2, 1.42, 1.1], "Ga1": [0.75, 1.71, -1.56], "O236": [-0.15, 2.38, -0.09], "In40": [-0.21, -1.6], "O211": [1.12, -1.34, 2.27], "O68": [-0.36, -3.05, -0.09], "O123": [-2.18, -1.66, -1.17], "O121": [-0.29, 1.79, 2.63], "O185": [2.44, 1.92, 1.65], "O206": [1.65, -2.7, -1.9], "In24": [3.01, -0.99, -1.89], "O65": [-2.88, 2.13, 1.35], "O103": [-0.2, 2.22, -3.03], "O118": [-3.53, 1.12, -1.13], "O253": [3.65, -1.1, 0.11], "O105": [-1.56, -2.15, 2.82], "O124": [2.09, 2.99, -1.14], "Ga16": [-3.66, -0.69, -0.97], "O134": [-0.69, -0.89, -3.7], "O250": [-2.44, 0.3, 3.59], "O93": [4.05, 0.77, -2.46], "In26": [0.25, -2.02, 4.13], "Ga9": [-3.7, 1.41, 2.86], "Zn59": [-0.6, 3.76, 3.02], "Ga3": [-1.9, -4.05, 2.87]}, "top, those over 0.1 Å from the start": {"H261": [0.0, 0.0, 0.0], "O77": [0.83, -0.02, -1.09], "Zn47": [-0.54, -1.41, 1.26], "Ga17": [-1.1, 1.25, 1.06], "In40": [-0.33, -1.65, -1.83], "O68": [-0.44, -2.99, -0.05], "O123": [-2.32, -1.71, -1.29], "O206": [1.58, -2.64, -1.85], "O65": [-2.8, 2.02, 1.31], "O118": [-3.39, 1.12, -1.17], "O93": [3.74, 0.81, -2.43]}, "end, those over 0.1 Å from the start": {"H261": [1.46, 0.02, -0.28], "O77": [1.19, 0.11, -1.21], "Zn47": [-0.71, -1.27, 1.27], "Ga17": [-1.18, 1.2, 1.06], "Ga1": [0.74, 1.9, -1.53], "In40": [-0.29, -1.68], "O211": [1.07, -1.27, 2.21], "O68": [-0.48, -2.91, -0.05], "O123": [-2.35, -1.72, -1.5], "O206": [1.58, -2.53, -1.79], "In24": [3.15, -1.09, -1.96], "O118": [-3.41, 1.13, -1.16], "O124": [2.09, 3.13, -1.15], "O134": [-0.61, -0.89, -3.63], "O93": [3.84, 0.81, -2.47]}}, "other_routes_in_r²SCAN": ["Its start relaxed to quite another structure.", "Its top lies 0.15 eV over the given one's."], "run_times": ["r²SCAN relaxation in our DFT code (260 atoms): 120 s on 16 vCPUs (AMD EPYC).", "r²SCAN single point with a search for lower states in our DFT code, 4 runs (260 atoms): 162 to 478 s each on 32 vCPUs (AMD EPYC, Intel Xeon).", "sketches of the reaction's routes from a model of springs: 5 s on 2 vCPUs (AMD EPYC).", "searches for saddles and their ends with a learned potential, and not DFT (260 atoms): 34 s on one shared H100.", "r²SCAN single point in our DFT code, 4 runs (260 atoms): 70 to 93 s each on 16 vCPUs (AMD EPYC).", "r²SCAN relaxation of a reaction's end in our DFT code, 6 runs (260 atoms): 175 to 326 s each on 16 vCPUs (AMD EPYC).", "r²SCAN elastic band in our DFT code, 2 runs (260 atoms): 801 to 1,143 s each on 32 vCPUs (AMD EPYC, Intel Xeon).", "HSE06 relaxation in our DFT code (260 atoms): 395 s on 32 vCPUs (AMD EPYC).", "HSE06 single point with a search for lower states in our DFT code (260 atoms): 70 s on one H100.", "HSE06 relaxation of a reaction's end in our DFT code, 2 runs (260 atoms): 24 to 26 s each on one H200.", "HSE06 elastic band in our DFT code (260 atoms): 137 s on one H200.", "HSE06 single point with a search for lower states in our DFT code, 3 runs (260 atoms): 62 to 64 s each on one H200.", "HISS single point with a search for lower states in our DFT code, 4 runs (260 atoms): 82 to 111 s each on one H200.", "r²SCAN displacements of hydrogen in our DFT code, 3 runs (260 atoms): 326 to 379 s each on 16 vCPUs (AMD EPYC)."]}